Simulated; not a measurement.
{"formula": "KCd2Zn2As2P", "space_group": "R-3m", "property": "electric field gradients and quadrupole couplings", "method": {"name": "r²SCAN", "program": "dft", "known_error": "In our tests on 74 crystals, 83 quadrupole couplings of various elements lay typically 10% from the measured ones, and within 25% four times in five, though small ones can be far off."}, "notes": ["The gradients are for atoms at rest. Vzz is the tensor's principal value of largest size. A coupling is the size of eQVzz/h, for the isotope's tabulated quadrupole moment Q (Stone, IAEA, INDC(NDS)-0833, 2021)."], "structure": {"cell": {"a": 4.198, "c": 37.362}, "sites": [["K", "3a", 0, 0, 0], ["Cd", "6c", 0, 0, 0.1983], ["Zn", "6c", 0, 0, 0.4061], ["As", "6c", 0, 0, 0.2697], ["P", "3b", 0, 0, 0.5]], "relaxed_in": "r²SCAN", "starting_structure": "a calculated one from the Open Quantum Materials Database"}, "values": {"sites": {"K": {"Vzz_1e21_V_per_m2": -1.62, "asymmetry": 0.0, "isotope": "39K", "quadrupole_coupling_size_MHz": 2.35, "highest_NQR_line_MHz": 1.18}, "Cd": {"Vzz_1e21_V_per_m2": -4.98, "asymmetry": 0.0}, "Zn": {"Vzz_1e21_V_per_m2": 12.2, "asymmetry": 0.0, "isotope": "67Zn", "quadrupole_coupling_size_MHz": 36.1, "highest_NQR_line_MHz": 10.8}, "As": {"Vzz_1e21_V_per_m2": 2.0, "asymmetry": 0.0, "Vzz_axis": "along c (towards a neighbouring Cd)", "isotope": "75As", "quadrupole_coupling_size_MHz": 15.0, "highest_NQR_line_MHz": 7.51}, "P": {"Vzz_1e21_V_per_m2": -1.1, "asymmetry": 0.0}}}, "ground_state": {"method": "r²SCAN", "program": "dft", "energy_above_hull_meV_per_atom": 25, "magnetic_order": "none"}, "notes_on_the_results": {"notes": ["By Löwdin's projections, As's p orbital along the axis of Vzz holds 1.58 electrons, and the two across it 1.55 each on average. These counts move charge from anions to cations, so they compare only between sites with like neighbours, and to about 0.03 electron. In our tests an imbalance of under 0.2 electron followed the gradient poorly.", "The remaining notes are on the crystal's structure and ground state.", "At its size, the gap in r²SCAN is typically 20 to 40% too narrow, by our tests, and can be under half the real one."]}, "run_times": {"this_property": ["r²SCAN single point with electric field gradients (8 atoms, 196 k-points): 9 s on 4 vCPUs (Intel Xeon).", "r²SCAN single point (8 atoms, 196 k-points): 16 s on 4 vCPUs (Intel Xeon).", "Together these used 1.7 vCPU-minutes."]}}